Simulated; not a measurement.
{"formula": "Y3Mg3PtSi2", "space_group": "P-62m", "property": "electric field gradients and quadrupole couplings", "method": {"name": "r²SCAN", "program": "dft", "known_error": "These runs use's own PAW data, which differ from the ground state's."}, "notes": ["The gradients are for atoms at rest. Vzz is the tensor's principal value of largest size. A coupling is the size of eQVzz/h, for the isotope's tabulated quadrupole moment Q (Stone, IAEA, INDC(NDS)-0833, 2021).", "Spin–orbit coupling is left out, which can move the gradients at and beside Pt. In our tests it moved some heavy elements' by next to nothing, and Bi's in Bi₂Se₃ by over half.", "We haven't compared a gradient at Pt with measurement, so the known error doesn't cover it."], "caution": "Some of these results are doubtful; see the notes after them.", "values": {"sites": {"Y": {"Vzz_1e21_V_per_m2": -2.08, "asymmetry": 0.52}, "Mg": {"Vzz_1e21_V_per_m2": 1.09, "asymmetry": 0.76, "isotope": "25Mg", "quadrupole_coupling_size_MHz": 5.25, "highest_NQR_line_MHz": 1.44}, "Pt": {"Vzz_1e21_V_per_m2": 15.2, "asymmetry": 0.0, "Vzz_axis": "along c"}, "Si": {"Vzz_1e21_V_per_m2": -1.61, "asymmetry": 0.0}}}, "structure": {"cell": {"a": 7.231, "c": 4.249}, "sites": [["Y", "3f", 0.4148, 0, 0], ["Mg", "3g", 0.7597, 0, 0.5], ["Pt", "1a", 0, 0, 0], ["Si", "2d", "1/3", "2/3", 0.5]], "relaxed_in": "r²SCAN", "starting_structure": "a guess, made by putting other elements into another crystal's structure, and relaxing or resizing it with learned potentials"}, "ground_state": {"method": "r²SCAN", "program": "dft", "energy_above_hull_meV_per_atom": 0, "magnetic_order": "none"}, "notes_on_the_results": {"notes": ["By Löwdin's projections in the DFT code, Pt's d orbitals hold 9.26 electrons, and dxy + dx²−y² − (dxz + dyz)/2 − dz² is −0.06, with z along the axis of Vzz. These counts move charge from anions to cations, so they compare only between sites with like neighbours, and to about 0.03 electron. A positive imbalance makes Vzz more positive, but uneven p orbitals, which aren't counted, often outweigh it.", "The gradient at Pt is what is left of large parts that cancel.", "At Y, Mg and Si, a coarser mesh of k-points may change the gradient by up to a quarter, or by 0.04 × 10²¹ V/m² where it is small."]}, "run_times": {"this_property": ["r²SCAN single point with electric field gradients (9 atoms, 2,736 k-points): 84 s on 4 vCPUs (Intel Xeon).", "r²SCAN single point with electric field gradients on a coarser k-mesh as a check (9 atoms, 1,215 k-points): 60 s on 4 vCPUs (Intel Xeon).", "r²SCAN single point (9 atoms, 588 k-points): 23 s on 4 vCPUs (AMD EPYC).", "Together these used 11 vCPU-minutes."]}}